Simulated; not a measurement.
{"material": "amorphous SiO₂/largely crystalline HfO₂ with an oxide layer of 75% Pb and 25% Ta", "family": "dipole layers between amorphous silica and largely crystalline hafnia", "design": {"dopant": "Pb", "codopant": "Ta", "share": 25}, "added_cations_1e14_per_cm2": {"Pb": 5.44, "Ta": 1.81}, "method": "Learned potentials made this structure. NEP89 quenched the two films, and PET-MAD relaxed them, and then, with every mass set to 25 u, melted the middle of the stack at 5000 K, held it at 3200 K for 4.5 ps, cooled it to 1400 K in 9 ps and then to 100 K, and relaxed it. r²SCAN at 500 eV (PAW, Γ point, dipole correction) then relaxed it for up to 12 steps, towards 0.12 eV/Å. Atoms tagged 0 stayed where the potentials put them, and those tagged 2 moved as one body. The undoped stacks' and crystalline oxides' values were calculated beforehand in the DFT code, with the same PAW files. A threshold shift is the vacuum step of a blank, which is the same stack with a layer of HfO₂, less this stack's.", "check_against_measurements": "This method missed its check: for six elements, differences between mean shifts were 0.32 V off, where 0.25 was allowed and predicting no change gives 0.44. That supports a large change's direction, and not its size. The other quantities are unchecked. No measured shift was compared for Pb.", "limits": "There is no silicon channel, gate metal or fixed charge, and the layer was put at the interface by hand. The potentials have no explicit long-range electrostatics. PET-MAD's energies favour large dipoles more than r²SCAN's do, so it probably exaggerates differences between layers. The slab's free faces can set its gap. The melt's height is fixed by an assumed volume for each oxide, which the added thickness mostly repeats.", "note": "This is one small glass. Its step scatters from glass to glass by 0.6 to 1.2 V, depending on the layer, so only the mean of many is a prediction. A state's shares are as the DFT code divides it among the atoms, and another division would give other shares.", "zero_of_the_shifts": "The blank only adds HfO₂ to HfO₂, which should shift nothing, yet its vacuum step lies 0.26 ± 0.05 V from that of the stack with no layer, for an unknown cause. So the zero of these shifts is unsure by about that much, and those from the blank were mostly more negative than the measured ones.", "threshold_shift_of_all_cells_V": {"mean": -0.718, "standard_error": 0.073, "cells": 128, "mean_from_the_stack_with_no_layer": -0.453}, "r2SCAN": {"vacuum_step_hafnia_less_silica_eV": -0.382, "slab_gap_eV": 3.15, "highest_filled_state_shares": {"O": 0.95, "Si": 0.0, "Hf": 0.04, "Pb": 0.0, "Ta": 0.0}, "lowest_empty_state_shares": {"O": 0.41, "Si": 0.02, "Hf": 0.07, "Pb": 0.5, "Ta": 0.01}, "threshold_shift_V": -1.245, "largest_force_left_eV_per_angstrom": 0.063, "dopants": {"Pb": {"effective_coordination_number": 3.37, "oxygen_bond_angstrom": 2.359, "share_of_its_oxygens_on_Si": 0.56, "share_of_its_oxygens_on_Hf": 0.44}, "Ta": {"effective_coordination_number": 4.73, "oxygen_bond_angstrom": 1.947, "share_of_its_oxygens_on_Si": 0.1, "share_of_its_oxygens_on_Hf": 0.9}}, "Si_O_Si_bridges": 42, "oxygens_on_one_Si": 12, "O_O_bonds": 0}, "structure_from_the_learned_potentials": {"cell_angstrom": [10.5, 10.5, 30.0], "elements": "O O O Si O Si Si Si O O O O O O Si O Si Si O O O O O O Si O Si O O Si Si Si O Si O O O Si Si O O O O O O O O Si O O O Si O Si O O O O O O Si O Si O Si O Si O Si O Si O O O O O O O Hf O O O O O O Hf Hf Hf O Hf O Hf O O Hf O O O O O O O O O O Hf O O Hf O O O O Hf O Hf Hf O O O O Hf O Hf O O Hf O O O Hf Hf O O Hf Hf Hf Hf O Hf Hf O O Hf O Pb O O O O O Pb Pb O Pb O O O Pb Pb O Ta Ta", "tags": "1010001111111110011110001100010101011111001110111010111000000010011100001121121121221222111112221212112112221122111122222121122111112122222122211111111111111111111", "positions_angstrom": [[3.712, 8.371, 10.492], [4.009, 0.845, 5.913], [2.997, 5.748, 14.14], [4.506, 9.771, 6.028], [3.148, 3.468, 6.38], [2.521, 4.906, 6.977], [2.988, 4.962, 9.918], [8.777, 3.005, 9.305], [4.308, 10.086, 12.42], [9.618, 5.909, 11.339], [10.07, 1.404, 12.845], [3.841, 7.612, 17.423], [1.637, 5.566, 10.567], [9.791, 2.746, 19.388], [9.548, 3.807, 18.126], [4.399, 2.02, 8.273], [7.486, 9.611, 6.219], [4.024, 2.17, 9.866], [2.976, 8.427, 13.944], [3.456, 0.701, 10.28], [9.633, 2.826, 10.667], [7.993, 0.663, 6.078], [10.472, 0.589, 6.462], [8.596, 8.468, 5.805], [4.234, 9.887, 10.818], [5.92, 7.426, 11.66], [9.773, 7.464, 6.361], [3.448, 8.718, 5.317], [9.188, 4.302, 8.49], [3.255, 10.001, 13.695], [3.411, 1.947, 6.975], [8.524, 5.294, 12.392], [0.634, 7.739, 5.471], [0.336, 0.48, 13.956], [2.069, 1.305, 7.634], [9.954, 9.687, 14.246], [1.002, 6.945, 12.872], [9.168, 2.525, 12.194], [0.606, 6.601, 11.304], [7.206, 3.127, 9.622], [2.666, 6.396, 6.269], [0.243, 10.16, 8.858], [8.686, 8.825, 9.997], [2.944, 3.353, 10.144], [9.248, 3.936, 13.027], [9.349, 5.873, 6.288], [5.72, 9.861, 10.021], [2.107, 7.071, 14.129], [0.585, 7.942, 10.406], [8.902, 1.745, 8.356], [5.18, 2.603, 10.985], [9.834, 4.478, 7.002], [4.247, 5.726, 10.627], [6.695, 3.143, 11.135], [8.114, 6.432, 13.433], [1.863, 9.152, 7.157], [10.144, 7.732, 7.938], [6.03, 9.548, 5.446], [9.42, 3.087, 6.196], [0.948, 4.583, 7.15], [9.185, 1.55, 6.756], [3.348, 5.159, 8.334], [4.907, 7.2, 10.43], [7.209, 9.273, 7.782], [2.166, 7.961, 6.042], [7.569, 2.108, 12.081], [10.119, 8.684, 9.297], [7.13, 4.63, 11.717], [1.078, 0.036, 7.518], [4.611, 9.432, 7.625], [5.838, 8.989, 8.58], [5.655, 7.423, 8.968], [5.683, 0.81, 21.104], [1.789, 2.062, 18.507], [1.707, 4.268, 24.631], [4.663, 9.519, 19.58], [10.255, 8.017, 18.168], [4.146, 0.759, 24.681], [0.832, 0.921, 17.19], [6.418, 6.582, 18.883], [1.742, 2.522, 22.674], [1.793, 9.805, 16.787], [1.706, 0.768, 24.627], [6.959, 7.763, 24.632], [4.433, 2.506, 18.411], [5.584, 4.262, 23.158], [0.336, 4.265, 23.156], [8.252, 6.011, 24.256], [8.32, 8.488, 19.967], [6.106, 3.518, 17.559], [9.768, 0.309, 18.272], [2.764, 3.977, 18.069], [3.088, 1.14, 20.716], [4.149, 4.261, 24.682], [5.584, 0.76, 23.159], [9.397, 0.764, 24.683], [5.772, 7.794, 21.1], [1.744, 9.513, 22.674], [1.731, 9.238, 19.331], [9.4, 4.263, 24.681], [6.93, 0.116, 18.521], [0.373, 3.765, 17.186], [9.715, 2.516, 22.866], [2.891, 3.787, 20.149], [9.136, 5.29, 18.584], [8.25, 9.511, 24.257], [9.72, 9.516, 22.868], [4.467, 2.511, 22.868], [10.18, 9.444, 19.961], [0.555, 4.315, 21.037], [6.994, 6.014, 22.672], [9.718, 6.014, 22.862], [1.288, 7.183, 15.582], [4.722, 2.486, 20.423], [5.431, 7.498, 15.228], [8.414, 7.131, 18.512], [8.249, 2.513, 24.258], [4.469, 9.51, 22.866], [6.995, 9.508, 22.675], [6.958, 4.265, 24.628], [1.708, 7.762, 24.625], [6.577, 9.583, 20.46], [1.745, 6.01, 22.669], [1.835, 7.912, 17.512], [0.336, 7.679, 20.963], [4.469, 6.011, 22.865], [0.333, 0.767, 23.158], [6.159, 5.102, 16.275], [0.485, 0.594, 20.98], [5.339, 4.343, 21.024], [3.083, 9.636, 20.706], [1.292, 2.431, 20.51], [9.4, 7.761, 24.678], [5.805, 2.166, 16.206], [0.336, 7.762, 23.153], [5.587, 7.76, 23.158], [3.0, 6.01, 24.254], [2.999, 2.512, 24.257], [4.149, 7.76, 24.682], [4.963, 6.144, 20.233], [3.0, 9.51, 24.256], [6.992, 2.511, 22.675], [6.956, 0.762, 24.628], [1.469, 6.069, 20.523], [8.42, 0.428, 20.608], [1.088, 4.029, 15.015], [2.922, 3.371, 16.126], [1.82, 0.199, 13.324], [1.794, 5.858, 18.495], [6.73, 2.693, 19.45], [7.382, 7.699, 16.92], [9.324, 7.752, 15.114], [7.616, 8.984, 11.839], [4.543, 5.076, 18.259], [5.397, 5.994, 13.619], [8.238, 3.035, 17.463], [0.508, 1.47, 15.274], [3.946, 0.346, 14.877], [4.811, 0.157, 17.31], [4.418, 2.513, 14.561], [3.209, 7.101, 20.549], [8.162, 1.445, 19.109], [5.57, 6.8, 16.927]]}, "structure_after_r2SCAN": {"cell_angstrom": [10.5, 10.5, 30.0], "elements": "O O O Si O Si Si Si O O O O O O Si O Si Si O O O O O O Si O Si O O Si Si Si O Si O O O Si Si O O O O O O O O Si O O O Si O Si O O O O O O Si O Si O Si O Si O Si O Si O O O O O O O Hf O O O O O O Hf Hf Hf O Hf O Hf O O Hf O O O O O O O O O O Hf O O Hf O O O O Hf O Hf Hf O O O O Hf O Hf O O Hf O O O Hf Hf O O Hf Hf Hf Hf O Hf Hf O O Hf O Pb O O O O O Pb Pb O Pb O O O Pb Pb O Ta Ta", "tags": "1010001111111110011110001100010101011111001110111010111000000010011100001121121121221222111112221212112112221122111122222121122111112122222122211111111111111111111", "positions_angstrom": [[3.68, 8.328, 10.427], [4.009, 0.845, 5.913], [3.094, 5.459, 13.588], [4.506, 9.771, 6.028], [3.148, 3.468, 6.38], [2.521, 4.906, 6.977], [2.993, 4.922, 9.9], [8.761, 3.003, 9.29], [4.211, 9.977, 12.394], [9.602, 5.83, 11.143], [10.052, 1.398, 12.831], [4.021, 6.874, 17.223], [1.616, 5.513, 10.465], [10.001, 2.041, 19.059], [9.712, 3.155, 17.859], [4.399, 2.02, 8.273], [7.486, 9.611, 6.219], [4.006, 2.133, 9.858], [2.964, 8.137, 13.825], [3.431, 0.669, 10.268], [9.605, 2.812, 10.653], [7.993, 0.663, 6.078], [10.472, 0.589, 6.462], [8.596, 8.468, 5.805], [4.199, 9.835, 10.782], [5.86, 7.377, 11.667], [9.773, 7.464, 6.361], [3.448, 8.718, 5.317], [9.188, 4.302, 8.49], [3.079, 9.736, 13.584], [3.411, 1.947, 6.975], [8.545, 5.276, 12.247], [0.634, 7.739, 5.471], [0.165, 0.158, 13.717], [2.069, 1.305, 7.634], [9.627, 9.439, 13.725], [0.934, 6.758, 12.778], [9.144, 2.514, 12.18], [0.58, 6.529, 11.187], [7.179, 3.072, 9.565], [2.666, 6.396, 6.269], [0.243, 10.16, 8.858], [8.705, 8.828, 10.035], [2.927, 3.316, 10.122], [9.231, 3.947, 12.977], [9.349, 5.873, 6.288], [5.686, 9.853, 10.008], [2.176, 6.716, 13.894], [0.605, 7.913, 10.366], [8.902, 1.745, 8.356], [5.17, 2.569, 10.959], [9.834, 4.478, 7.002], [4.248, 5.685, 10.598], [6.684, 3.108, 11.08], [8.169, 6.477, 13.23], [1.863, 9.152, 7.157], [10.144, 7.732, 7.938], [6.03, 9.548, 5.446], [9.42, 3.087, 6.196], [0.948, 4.583, 7.15], [9.185, 1.55, 6.756], [3.348, 5.159, 8.334], [4.888, 7.171, 10.412], [7.209, 9.273, 7.782], [2.166, 7.961, 6.042], [7.545, 2.102, 12.064], [10.116, 8.684, 9.302], [7.16, 4.611, 11.583], [1.078, 0.036, 7.518], [4.611, 9.432, 7.625], [5.838, 8.989, 8.58], [5.655, 7.423, 8.968], [5.88, 0.124, 20.824], [1.991, 1.437, 18.184], [1.927, 3.586, 24.36], [4.849, 8.854, 19.293], [10.461, 7.303, 17.962], [4.366, 0.077, 24.41], [1.027, 0.199, 16.954], [6.574, 6.106, 18.594], [1.962, 1.839, 22.403], [1.914, 9.068, 16.509], [1.926, 0.086, 24.356], [7.179, 7.08, 24.36], [4.636, 1.824, 18.115], [5.804, 3.58, 22.886], [0.555, 3.582, 22.884], [8.472, 5.329, 23.984], [8.527, 7.828, 19.717], [6.304, 2.848, 17.262], [9.964, -0.419, 18.023], [2.977, 3.356, 17.834], [3.293, 0.478, 20.416], [4.369, 3.579, 24.41], [5.803, 0.078, 22.888], [9.616, 0.082, 24.412], [5.969, 7.133, 20.838], [1.964, 8.83, 22.402], [1.944, 8.583, 19.07], [9.619, 3.581, 24.41], [7.133, -0.582, 18.213], [0.534, 3.27, 16.935], [9.935, 1.834, 22.594], [3.105, 3.106, 19.903], [9.223, 4.579, 18.425], [8.47, 8.829, 23.986], [9.94, 8.834, 22.596], [4.687, 1.829, 22.597], [10.38, 8.76, 19.724], [0.756, 3.619, 20.759], [7.214, 5.331, 22.401], [9.938, 5.331, 22.591], [1.496, 6.506, 15.39], [4.951, 1.821, 20.15], [5.6, 7.096, 15.117], [8.642, 6.448, 18.272], [8.469, 1.831, 23.987], [4.688, 8.828, 22.594], [7.215, 8.825, 22.403], [7.178, 3.583, 24.357], [1.928, 7.08, 24.354], [6.77, 8.898, 20.173], [1.964, 5.328, 22.398], [2.035, 7.204, 17.312], [0.556, 6.998, 20.706], [4.689, 5.328, 22.594], [0.552, 0.084, 22.887], [6.188, 4.459, 15.957], [0.695, -0.08, 20.706], [5.569, 3.67, 20.754], [3.29, 8.981, 20.45], [1.508, 1.749, 20.229], [9.62, 7.079, 24.407], [5.988, 1.531, 15.89], [0.555, 7.08, 22.882], [5.807, 7.078, 22.887], [3.219, 5.328, 23.982], [3.218, 1.83, 23.985], [4.368, 7.078, 24.411], [5.168, 5.482, 19.98], [3.22, 8.827, 23.984], [7.212, 1.829, 22.404], [7.175, 0.079, 24.357], [1.671, 5.378, 20.292], [8.601, -0.226, 20.34], [1.242, 3.65, 14.827], [3.14, 3.066, 15.844], [1.621, -0.219, 13.072], [1.99, 5.19, 18.27], [6.919, 1.995, 19.15], [7.732, 6.864, 16.573], [9.443, 7.452, 14.896], [7.644, 8.947, 11.921], [4.799, 4.386, 18.093], [5.394, 5.732, 13.38], [8.416, 2.397, 17.16], [0.444, 0.847, 15.178], [3.607, 0.127, 14.815], [4.976, -0.476, 17.045], [4.577, 2.088, 14.307], [3.419, 6.402, 20.289], [8.36, 0.751, 18.826], [5.782, 6.157, 16.696]]}, "run_times": ["melt and quench of 2 cells with the learned potential PET-MAD, 64 runs (163 atoms): 2,686 to 6,185 s each on 4 vCPUs (AMD EPYC).", "r²SCAN relaxation, 128 runs (163 atoms): 104 to 767 s each on 16 vCPUs (AMD EPYC, Intel Xeon).", "HSE06 single point, 4 runs (163 atoms): 394 to 766 s each on 16 vCPUs (AMD EPYC, Intel Xeon)."]}